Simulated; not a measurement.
{"formula": "ThS", "space_group": "Fm-3m", "property": "relaxed structure and ground state", "method": {"name": "PBE", "program": "dft", "in_general": "The crystal is relaxed with density functional theory in a plane-wave PAW code, using PBE, a GGA functional, with spin. DFT starts from a learned potential's guess (PET-MAD or PET-OMat) where that lies near the starting structure, and from the starting structure too where the guess goes far. A few collinear magnetic orders are tried wherever a moment survives, and the relaxation keeps the starting symmetry unless such an order lowers it. All this is at 0 K, for perfectly ordered crystals, without zero-point energy, spin–orbit coupling, a Hubbard U or long-range dispersion forces."}, "notes": ["Thorium has no stable isotope, so this crystal is radioactive."], "values": {"volume_Å3_per_atom": 23.35, "density_g_per_cm3": 9.39, "formation_energy_eV_per_atom": -1.855, "band_gap_eV": 0.0, "magnetic_order": "none"}, "structure": {"cell": {"a": 5.716}, "sites": [["Th", "4a", 0, 0, 0], ["S", "4b", 0.5, 0.5, 0.5]], "relaxed_in": "PBE", "starting_structure": "a measured one from the Crystallography Open Database", "before_relaxation": {"space_group": "Fm-3m", "cell": {"a": 5.671}, "sites": [["Th", "4a", 0, 0, 0], ["S", "4b", 0.5, 0.5, 0.5]]}}, "measured": ["Measured at an unlisted temperature: a = 5.671 Å (Lovell et al., Journal of Nuclear Materials 39, 303, 1971; COD 1538652). The relaxed volume is 2.4% larger."], "notes_on_the_results": {"notes": ["Relaxed ThS: space group Fm-3m, 2 atoms in the primitive cell, 23.35 Å³ per atom, 9.39 g/cm³", "Neighbours: Th has 6 S at 2.86 Å [ThS₆ octahedron]. S has 6 Th at 2.86 Å.", "Formation energy: −1.855 eV per atom, from fcc Th (space group Fm-3m) and orthorhombic S₈ (space group Fddd).", "Magnetism: no moments. No lower state came from starting with parallel or opposed spins. The first, coarse run had moments, which died in the relaxation.", "Band gap (PBE): none, so it is a metal. The density of states at the Fermi level, averaged over about 0.1 eV, is 0.68 per eV per atom."]}, "run_times": {"this_calculation": ["PBE single point, 8 runs: from 4 s (2 atoms, 11×11×11 k-mesh, light settings) to 7 s (4 atoms, 864 k-points, spin-polarised, light settings) on 4 vCPUs (Intel Xeon), summing to 40 s.", "PBE relaxation, 3 runs (2 atoms, 4 steps): from 6 s (12×12×12 k-mesh, spin-polarised) to 7 s (17×17×17 k-mesh) on 4 vCPUs (Intel Xeon), summing to 20 s.", "PBE single point with band energies (2 atoms, 1,024 k-points, bands at 145 k-points): 5 s on 4 vCPUs (Intel Xeon).", "Together these used 4.3 vCPU-minutes."]}}